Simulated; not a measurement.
{"formula": "K4NiAs2", "space_group": "R-3m", "property": "magnetic ground state among collinear orders", "method": {"name": "r²SCAN+rVV10", "program": "dft", "known_error": "On insulators without a U in our tests, it told rightly whether a magnet has a net moment or is an antiferromagnet in 124 of 135, missed measured ordered moments by 0.4 μB on average, and gave an order to 9 of 22 that really have none. Its competing phases and elements may have used any of our builds. Put on one zero, their energies agreed within 0.13 meV per atom in nine of ten, but about one magnetic run in fifty ended in another state."}, "notes": ["The moments are spins alone, and a site's is that within a sphere whose radius is about 0.4 of its atom's shortest bond.", "Without a U, the gap in r²SCAN+rVV10 of a compound with moments on an open d shell can be several times too narrow."], "caution": "Some of these results are doubtful; see the notes after them.", "values": {"magnetic_order": "antiferromagnetic", "kind_of_order_is_decided_in_this_method": true, "net_moment_μB_per_formula_unit": 0.0, "site_moments_μB": {"Ni": [1.07, -1.07], "As": [0.11, -0.11]}, "list_of_orders": [{"order": "the ground state's order (spins opposed in 2/3 of the Ni–Ni pairs at 5.59 Å and 2/3 at 9.44 Å)", "energy_meV_per_magnetic_atom": -27}, {"order": "spins opposed in 2/3 of the Ni–Ni pairs at 5.59 Å and 1/3 at 9.44 Å", "energy_meV_per_magnetic_atom": -26}, {"order": "spins opposed in none of the Ni–Ni pairs at 5.59 Å and all at 9.44 Å", "energy_meV_per_magnetic_atom": -1.3}, {"order": "parallel spins", "energy_meV_per_magnetic_atom": 0}]}, "structure": {"cell": {"a": 5.592, "c": 26.607}, "sites": [["K", "6c", 0, 0, 0.2094], ["K", "6c", 0, 0, 0.3725], ["Ni", "3a", 0, 0, 0], ["As", "6c", 0, 0, 0.083]], "relaxed_in": "r²SCAN+rVV10", "starting_structure": "a calculated one from the Alexandria database"}, "ground_state": {"method": "r²SCAN+rVV10", "program": "dft", "energy_above_hull_meV_per_atom": 33}, "notes_on_the_results": {"notes": ["By their coarse meshes of k-points, the list's energies can be several meV off.", "Spins are opposed in 2/3 of the Ni–Ni pairs at 5.59 Å. The spins form alternating (012) layers, 4.6 Å apart.", "This is the lowest state found from five collinear starts. The list's distances and energies, per Ni, are from rougher runs with fewer k-points, on the structure relaxed from parallel spins. With the full k-points, and relaxed only where that promised a gain, this state lies 27 meV per Ni below parallel spins. Relaxing this order promised next to no gain, so its structure is the one to which the parallel start relaxed. The list leaves out the state without moments, which lies at +439.", "By our own fit to the orders' energies, the Ni–Ni pairs at 5.59 Å favour opposed spins, yet this order has 1/3 of them parallel. So a non-collinear order, which this search leaves out, is likely to be lower."]}}